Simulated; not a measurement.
{"material": "In(101) on Ta₂C(01−11) (anti-CdI₂ structure)", "family": "metal films on conducting carbides and nitrides", "design": {"metal": "In(101)", "substrate": "Ta2C(01-11)"}, "interface": "In(101) on Ta₂C(01−11) (anti-CdI₂ structure)", "metal_structure": "body-centred tetragonal", "model": "A clean film on a clean face, at 0 K. It is strained to a common cell with at least six of its atoms to a layer, and never to a smaller one or a multiple of that, even where the two lattices match, so it usually meets the face at many different sites. The work of adhesion is the work to part them, or twice the metal's surface energy if that is less. The contact angle follows from it by the Young–Dupré equation.", "method": "r²SCAN+rVV10 with PAW at 450 eV, in the DFT code. The learned potential PET-MAD searched for the face's reconstruction and the film's placing, and DFT relaxed the lowest that it found, with the ceramic's lower half held and the film's outer layers rigid. There is no dipole correction. Each material's crystal and surface energy, and an insulator's band edges, were calculated once beforehand, and aren't among this design's timed runs.", "check_against_measurements": {"summary": "The work of adhesion was compared with published wetting, mostly read at second hand (Samsonov 1980, Xiao 1996, Nicholas 1998, Frage 2002, and others). Nearly all is of liquid drops, whose works were divided by 0.78, the median ratio of the liquids' measured tensions to the calculated surface energies. Only six pairs on these crystals were scored, too few for a verdict. Changes between Ag, Cu, Co and Ni on TiN were 0.89 J/m² off, against 1.68 for predicting none. The one change of substrate was 2.7 J/m² off, against a single doubtful angle for Co on ZrN, so the least change is supported only for a change of metal. On TiN and TiC, Ag, Cu, Co and Sn came out 0.5 to 1.2 J/m² too high. Pairs that reacted in the laboratory or were disputed were left out, though some are allowed here, such as Co on TiC. The angle was not scored, and the height is unchecked. Those six are all on the rock salt structure. Two that were found later, Cu on Mo₂C and Ag on Ti₂SnC, were missed by 0.1 and 0.2 J/m². The second was calculated to wet fully, so its value is just twice silver's surface energy. The other structures are unchecked, as are films of Sb, Bi and compounds.", "properties": {"work of adhesion": {"bar": "missed, with an error in a change of 1.30 J/m² where at most 0.45 was allowed, on 4 independent changes where 8 were needed", "least_change_taken_as_resolved": "1.5 J/m²"}}}, "caution": "Some of these results are doubtful; see the notes after them.", "work_of_adhesion_J_per_m2": 1.03, "work_to_part_J_per_m2": 2.21, "work_to_part_before_sides_relax_J_per_m2": 2.5, "work_to_part_by_PET_MAD_J_per_m2": 1.96, "given_back_as_sides_relax_J_per_m2": {"film": 0.16, "ceramic": 0.13}, "contact_angle_degrees": 0, "metal_surface_energy_J_per_m2": 0.52, "ceramic_surface_energy_mean_of_both_faces_J_per_m2": 3.0, "first_layer_above_highest_ceramic_atom_angstrom": 2.28, "first_layer_to_nearest_ceramic_atom": {"In–Ta": {"least_angstrom": 2.95, "mean_angstrom": 3.06, "film_atoms": 9, "film_atoms_near_the_least": 9, "near_means_within_angstrom": 0.35}, "In–C": {"least_angstrom": 2.45, "mean_angstrom": 3.13, "film_atoms": 9, "film_atoms_near_the_least": 4, "near_means_within_angstrom": 0.35}}, "in_the_top_angstrom_of_a_cell_of_the_bare_face": "1 C and 2 Ta", "area_angstrom2": 87.1, "film_principal_strains": [0.0355, -0.0156], "angle_as_laid_between_film_shortest_in_plane_bond_and_face_shortest_repeat_degrees": 74.6, "k_mesh": [4, 2, 1], "crystals": ["Ta₂C is indexed in P-3m1, with a = 3.103 Å, c = 4.933 Å, as DFT relaxed it. It started from the Crystallography Open Database's entry 8101059, which PET-MAD relaxed first."], "structure_relaxed_by_PET_MAD": {"cell_angstrom": [[1.551, 5.617, 0.0], [-13.963, 5.617, 0.0], [0.0, 0.0, 28.902]], "elements": ["Ta", "Ta", "Ta", "Ta", "Ta", "C", "C", "C", "C", "C", "Ta", "Ta", "Ta", "Ta", "Ta", "Ta", "Ta", "Ta", "Ta", "Ta", "C", "C", "C", "C", "C", "Ta", "Ta", "Ta", "Ta", "Ta", "Ta", "Ta", "Ta", "Ta", "Ta", "C", "C", "C", "C", "C", "Ta", "Ta", "Ta", "Ta", "Ta", "Ta", "Ta", "Ta", "Ta", "Ta", "C", "C", "C", "C", "C", "Ta", "Ta", "Ta", "Ta", "Ta", "In", "In", "In", "In", "In", "In", "In", "In", "In", "In", "In", "In", "In", "In", "In", "In", "In", "In", "In", "In", "In", "In", "In", "In", "In", "In", "In", "In", "In", "In", "In", "In", "In", "In", "In", "In"], "positions_angstrom": [[-9.308, 6.671, 5.564], [-6.205, 6.671, 5.564], [-3.102, 6.671, 5.564], [-12.411, 6.671, 5.564], [-1.551, 1.054, 5.564], [-10.86, 8.163, 5.5], [-7.757, 8.163, 5.5], [-6.205, 2.546, 5.5], [0.0, 2.546, 5.5], [-3.103, 2.546, 5.5], [-9.308, 9.642, 5.847], [-7.757, 4.025, 5.847], [-4.654, 4.025, 5.847], [-12.411, 9.642, 5.847], [-1.551, 4.025, 5.847], [-10.86, 7.942, 7.819], [-7.757, 7.942, 7.819], [-4.654, 7.942, 7.819], [-0.0, 2.325, 7.819], [-3.103, 2.325, 7.819], [-9.308, 9.474, 7.987], [-7.757, 3.856, 7.987], [-4.654, 3.856, 7.987], [-12.411, 9.474, 7.987], [-1.551, 3.856, 7.987], [-12.411, 5.385, 8.174], [-9.308, 5.385, 8.174], [-6.206, 5.385, 8.174], [0.0, 5.385, 8.174], [-3.103, 5.385, 8.174], [-9.307, 9.239, 10.183], [-7.758, 3.624, 10.191], [-4.656, 3.621, 10.192], [-12.408, 9.235, 10.186], [-1.552, 3.616, 10.19], [-12.411, 5.154, 10.38], [-9.306, 5.162, 10.37], [-6.204, 5.159, 10.379], [-0.001, 5.149, 10.378], [-3.103, 5.152, 10.382], [-10.863, 6.676, 10.499], [-7.754, 6.682, 10.503], [-4.652, 6.678, 10.514], [-0.004, 1.052, 10.506], [-1.553, 6.671, 10.516], [-10.835, 10.611, 12.531], [-9.317, 5.029, 12.512], [-6.214, 5.012, 12.532], [0.003, 4.979, 12.535], [-3.109, 4.999, 12.538], [-10.859, 6.499, 12.744], [-7.759, 6.519, 12.716], [-4.66, 6.505, 12.727], [0.002, 0.862, 12.71], [-1.552, 6.484, 12.726], [-9.324, 7.996, 12.871], [-6.21, 7.997, 12.894], [-4.654, 2.359, 12.909], [-12.409, 7.96, 12.87], [-1.553, 2.343, 12.895], [-12.164, 11.773, 15.133], [-12.407, 14.745, 15.233], [-13.881, 17.477, 15.174], [-15.534, 14.837, 15.231], [-17.123, 17.54, 15.18], [-18.68, 14.888, 15.232], [-20.366, 17.592, 15.178], [-21.868, 14.992, 15.203], [-9.324, 14.618, 15.251], [-12.441, 14.28, 18.13], [-14.906, 11.792, 18.129], [-15.741, 14.834, 18.146], [-18.241, 12.234, 18.136], [-19.106, 15.282, 18.12], [-19.972, 18.399, 18.087], [-22.379, 15.934, 18.014], [-23.191, 19.031, 18.01], [-11.607, 11.107, 18.054], [-10.736, 14.751, 20.703], [-13.149, 12.254, 20.703], [-14.011, 15.375, 20.703], [-16.424, 12.878, 20.703], [-17.286, 15.999, 20.703], [-19.7, 13.503, 20.703], [-20.562, 16.623, 20.703], [-22.975, 14.127, 20.703], [-23.837, 17.247, 20.703], [-13.85, 10.321, 23.402], [-14.712, 13.442, 23.402], [-15.574, 16.563, 23.402], [-17.988, 14.066, 23.402], [-18.85, 17.187, 23.402], [-21.263, 14.69, 23.402], [-22.125, 17.811, 23.402], [-24.538, 15.314, 23.402], [-11.437, 12.818, 23.402]]}, "structure_relaxed_by_DFT": {"cell_angstrom": [[1.551, 5.617, 0.0], [-13.963, 5.617, 0.0], [0.0, 0.0, 28.902]], "elements": ["Ta", "Ta", "Ta", "Ta", "Ta", "C", "C", "C", "C", "C", "Ta", "Ta", "Ta", "Ta", "Ta", "Ta", "Ta", "Ta", "Ta", "Ta", "C", "C", "C", "C", "C", "Ta", "Ta", "Ta", "Ta", "Ta", "Ta", "Ta", "Ta", "Ta", "Ta", "C", "C", "C", "C", "C", "Ta", "Ta", "Ta", "Ta", "Ta", "Ta", "Ta", "Ta", "Ta", "Ta", "C", "C", "C", "C", "C", "Ta", "Ta", "Ta", "Ta", "Ta", "In", "In", "In", "In", "In", "In", "In", "In", "In", "In", "In", "In", "In", "In", "In", "In", "In", "In", "In", "In", "In", "In", "In", "In", "In", "In", "In", "In", "In", "In", "In", "In", "In", "In", "In", "In"], "positions_angstrom": [[-9.308, 6.671, 5.564], [-6.205, 6.671, 5.564], [-3.102, 6.671, 5.564], [-12.411, 6.671, 5.564], [-1.551, 1.054, 5.564], [-10.86, 8.163, 5.5], [-7.757, 8.163, 5.5], [-6.205, 2.546, 5.5], [0.0, 2.546, 5.5], [-3.103, 2.546, 5.5], [-9.308, 9.642, 5.847], [-7.757, 4.025, 5.847], [-4.654, 4.025, 5.847], [-12.411, 9.642, 5.847], [-1.551, 4.025, 5.847], [-10.86, 7.942, 7.819], [-7.757, 7.942, 7.819], [-4.654, 7.942, 7.819], [-0.0, 2.325, 7.819], [-3.103, 2.325, 7.819], [-9.308, 9.474, 7.987], [-7.757, 3.856, 7.987], [-4.654, 3.856, 7.987], [-12.411, 9.474, 7.987], [-1.551, 3.856, 7.987], [-12.411, 5.385, 8.174], [-9.308, 5.385, 8.174], [-6.206, 5.385, 8.174], [0.0, 5.385, 8.174], [-3.103, 5.385, 8.174], [-9.302, 9.236, 10.156], [-7.756, 3.624, 10.159], [-4.654, 3.622, 10.162], [-12.408, 9.232, 10.156], [-1.553, 3.616, 10.16], [-12.413, 5.154, 10.359], [-9.308, 5.165, 10.348], [-6.208, 5.166, 10.355], [-0.003, 5.155, 10.356], [-3.108, 5.16, 10.359], [-10.867, 6.694, 10.498], [-7.762, 6.703, 10.498], [-4.657, 6.698, 10.503], [-0.002, 1.067, 10.503], [-1.557, 6.689, 10.504], [-10.829, 10.583, 12.494], [-9.312, 5.001, 12.478], [-6.217, 4.995, 12.482], [-0.002, 4.96, 12.483], [-3.113, 4.979, 12.489], [-10.865, 6.468, 12.727], [-7.765, 6.492, 12.701], [-4.668, 6.483, 12.706], [-0.011, 0.83, 12.699], [-1.563, 6.46, 12.706], [-9.333, 7.97, 12.869], [-6.22, 7.978, 12.878], [-4.667, 2.34, 12.892], [-12.425, 7.927, 12.864], [-1.568, 2.32, 12.874], [-12.097, 11.718, 15.104], [-12.429, 14.713, 15.173], [-13.878, 17.44, 15.156], [-15.566, 14.818, 15.182], [-17.159, 17.509, 15.164], [-18.725, 14.878, 15.183], [-20.461, 17.588, 15.176], [-21.919, 14.989, 15.151], [-9.361, 14.475, 15.226], [-12.486, 14.305, 18.06], [-14.937, 11.776, 18.103], [-15.783, 14.816, 18.081], [-18.258, 12.23, 18.101], [-19.105, 15.293, 18.069], [-19.981, 18.432, 18.061], [-22.406, 16.003, 17.941], [-23.219, 19.129, 18.03], [-11.634, 11.169, 18.052], [-10.722, 14.728, 20.679], [-13.135, 12.231, 20.679], [-13.997, 15.352, 20.679], [-16.411, 12.855, 20.679], [-17.272, 15.976, 20.679], [-19.686, 13.479, 20.679], [-20.548, 16.6, 20.679], [-22.961, 14.103, 20.679], [-23.823, 17.224, 20.679], [-13.837, 10.298, 23.378], [-14.699, 13.419, 23.378], [-15.56, 16.539, 23.378], [-17.974, 14.043, 23.378], [-18.836, 17.163, 23.378], [-21.249, 14.667, 23.378], [-22.111, 17.788, 23.378], [-24.524, 15.291, 23.378], [-11.423, 12.794, 23.378]]}, "work_of_adhesion_is_capped": "The calculated work to part is larger than the metal's own work of cohesion, so the work of adhesion is the latter. The work to part is the interface's, and a margin of under about 0.1 J/m² doesn't settle which would break first.", "notes_on_the_results": {"warnings": ["The first layer's atoms have moved sideways against one another by 0.8 Å in rms, so that layer has turned or rearranged under the rest of the film, and the results are for that structure. In PET-MAD this placing takes 1.96 J/m² to part, against a median of 1.96 for all 16.", "Relaxed from where they part, the two sides would give 2.32 J/m². The work to part is less, since a side lies lower when it's relaxed as it was first made."]}, "run_times": ["search of a film's placings with PET-MAD (96 atoms): 109 s on 16 vCPUs (AMD EPYC).", "r²SCAN+rVV10 relaxation of a slab, 5 runs (36 to 96 atoms): 32 to 193 s each on 16 vCPUs (AMD EPYC, Intel Xeon)."]}